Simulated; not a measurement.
{"formula": "C4H6BF4LiO2", "space_group": "P2_12_12_1", "property": "Bader charges", "method": {"name": "r²SCAN+rVV10, with Bader's analysis of the density", "program": "our DFT code", "known_error": "In our tests on over 100 crystals, our DFT code's and VASP's mean charges of an element differed by 0.01 e in the median, and by about 0.3 e at most, in perchlorates, where our DFT code's match a calculation with all the electrons."}, "notes": ["Sites are numbered by element in the order of the structure's list, and are given only where an element's atoms differ by 0.05 e or more.", "A Bader charge is not an oxidation state: in a salt it's usually smaller, and in an alloy it also counts how the atoms share the space.", "Our own script averages the atoms' charges, and gives any maximum of the density on a bond between two like atoms of a non-metal or metalloid to those atoms.", "The remaining notes are on the crystal's structure and ground state.", "The gap in r²SCAN+rVV10 is typically 20 to 30% too narrow, by our tests."], "values": {"mean_charges_e": {"Li": 0.92, "H": 0.06, "B": 2.52, "C": 0.52, "O": -1.22, "F": -0.87}, "charges_of_unlike_sites_e": {"H1": 0.07, "H2": 0.08, "H3": 0.06, "H4": 0.09, "H5": 0.05, "H6": 0.04, "C1": 1.64, "C2": 0.41, "C3": 0.0, "C4": 0.02, "O1": -1.3, "O2": -1.13}, "mean_basin_volumes_Å3": {"Li": 3.0, "H": 6.4, "B": 1.0, "C": 7.6, "O": 16.0, "F": 16.2}}, "structure": {"cell": {"a": 4.941, "b": 9.708, "c": 14.284}, "sites": [["Li", "4a", 0.0743, 0.0991, 0.0636], ["H", "4a", 0.1, 0.4896, 0.0781], ["H", "4a", 0.1111, 0.3255, 0.275], ["H", "4a", 0.1755, 0.9063, 0.8953], ["H", "4a", 0.1793, 0.6634, 0.8745], ["H", "4a", 0.236, 0.5516, 0.1861], ["H", "4a", 0.2348, 0.0844, 0.2758], ["B", "4a", 0.0778, 0.251, 0.8704], ["C", "4a", 0.0992, 0.8078, 0.0978], ["C", "4a", 0.104, 0.5756, 0.127], ["C", "4a", 0.1483, 0.2824, 0.3444], ["C", "4a", 0.1763, 0.1258, 0.3437], ["O", "4a", 0.1891, 0.9174, 0.0699], ["O", "4a", 0.2282, 0.6912, 0.0779], ["F", "4a", 0.1338, 0.1527, 0.9405], ["F", "4a", 0.1526, 0.2025, 0.7841], ["F", "4a", 0.202, 0.7796, 0.6276], ["F", "4a", 0.2789, 0.6271, 0.3926]], "relaxed_in": "r²SCAN+rVV10", "starting_structure": "a measured one from the Crystallography Open Database"}, "ground_state": {"method": "r²SCAN+rVV10", "program": "our DFT code", "energy_above_hull_meV_per_atom": 111, "magnetic_order": "none"}, "notes_on_the_results": {"notes": ["The remaining notes are on the crystal's structure and ground state.", "Its volume ends 7% smaller than in the measured structure from which it began. The calculation leaves out thermal and zero-point expansion."]}, "run_times": {"this_property": ["Our DFT code, r²SCAN+rVV10 single point with Bader charges (72 atoms, 60 k-points): 54 s on 16 vCPUs (AMD EPYC)."]}}